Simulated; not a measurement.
{"formula": "La3Ru2In2", "space_group": "Pnma", "property": "Mössbauer parameters", "of": {"nucleus": "99Ru"}, "method": {"name": "r²SCAN", "program": "dft", "known_error": "In our tests its isomer shifts missed 11 measured ones by 0.06 mm/s on average, of a range of 1.9."}, "notes": ["The parameters are for atoms at rest. Velocities are for the γ ray of 89.4 keV. The coupling is eQVzz, for the excited level's tabulated quadrupole moment Q of +231 mb (Stone, IAEA, INDC(NDS)-0833, 2021). A site's number counts its element's sites in the structure's order.", "The isomer shift is against Ru metal, from the density at the nucleus by a straight line that is fitted to the measured shifts of 11 sites. Four of those are complex ions, which we calculated in salts of our own choice. We haven't compared this nucleus's calculated couplings with measured ones.", "Spin–orbit coupling is left out, which can move the gradients at and beside In. In our tests it moved some heavy elements' by next to nothing, and Bi's in Bi₂Se₃ by over half."], "structure": {"cell": {"a": 17.641, "b": 5.013, "c": 7.885}, "sites": [["La", "4c", 0.0758, 0.25, 0.0237], ["La", "4c", 0.141, 0.25, 0.47], ["La", "4c", 0.3293, 0.25, 0.2816], ["Ru", "4c", 0.2107, 0.25, 0.0322], ["Ru", "4c", 0.4608, 0.25, 0.2108], ["In", "4c", 0.3003, 0.25, 0.717], ["In", "4c", 0.4723, 0.25, 0.8435]], "relaxed_in": "r²SCAN", "starting_structure": "a guess, made by putting other elements into another crystal's structure, and relaxing or resizing it with learned potentials"}, "values": {"sites": {"Ru1": {"isomer_shift_mm_per_s": -0.38, "quadrupole_coupling_mm_per_s": 1.43, "Vzz_1e21_V_per_m2": 18.4, "asymmetry": 0.18, "Vzz_axis": "at 18° to its shortest bond (to La)"}, "Ru2": {"isomer_shift_mm_per_s": -0.39, "quadrupole_coupling_mm_per_s": -1.13, "Vzz_1e21_V_per_m2": -14.6, "asymmetry": 0.7, "Vzz_axis": "along b"}}, "mean_isomer_shift_mm_per_s": -0.39}, "ground_state": {"method": "r²SCAN", "program": "dft", "energy_above_hull_meV_per_atom": 3, "magnetic_order": "none"}, "notes_on_the_results": {"notes": ["By Löwdin's projections, Ru1's d orbitals hold 7.47 electrons, and dxy + dx²−y² − (dxz + dyz)/2 − dz² is +0.05, with z along the axis of Vzz; Ru2's d orbitals hold 7.57 electrons, and dxy + dx²−y² − (dxz + dyz)/2 − dz² is −0.04, with z along the axis of Vzz. These counts move charge from anions to cations, so they compare only between sites with like neighbours, and to about 0.03 electron. A positive imbalance makes Vzz more positive, but uneven p orbitals, which aren't counted, often outweigh it."]}, "run_times": {"this_property": ["r²SCAN single point with electric field gradients, 2 runs (28 atoms): 48 s (160 k-points) and 72 s (80 k-points) on 16 vCPUs (Intel Xeon).", "r²SCAN single point (28 atoms, 140 k-points): 1.9 min on 16 vCPUs (Intel Xeon).", "Together these used 62 vCPU-minutes."]}}